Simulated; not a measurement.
{"formula": "BN", "crystal": "cubic BN", "space_group": "F-43m", "property": "how much a point defect lowers the lattice thermal conductivity", "of": {"defect": "H on N's site", "site": "4c (0.25, 0.25, 0.25)", "charge": 2, "unpaired_electrons": 0, "guest's_distance_from_that_site_in_r²SCAN_Å": 0.23, "masses_amu": {"H": 1.0, "N": 14.0}, "1e20_per_cm3_as_percent_of_the_atoms": 0.059}, "series": ["Defects on N's site in cubic BN, at a charge of +2, as scatterers of heat", "H on N's site in cubic BN, at each charge, as a scatterer of heat", "H on N's site in different crystals, at a charge of +2, as a scatterer of heat"], "method": {"programs": "VASP 6.6.1 for the forces, phono3py 4.13 for three-phonon scattering and the Boltzmann equation, FourPhonon 1.3 for four-phonon scattering, and our own scripts for the sum over the three lowest branches, isotope scattering (by Tamura's formula), relaxations, force constants and T-matrix", "steps": ["The defect's spin and starting structure were taken from a separate search of ours in VASP, among several structures. By that search's energies in r²SCAN, set against HSE06's band edges, this is its stable charge for Fermi levels from 0 to 3.18 eV above the valence-band top, in a gap of 5.79 eV.", "It was relaxed in r²SCAN in supercells of 64 and 216 sites, and from r²SCAN's structure in HSE06 and in PBEsol in 64, each at that method's own lattice constants, in a uniform background charge. Since one k-point can distort a defect in the small supercell, r²SCAN relaxed it there with 4 symmetric ones, and the force that one alone then leaves was taken out of the other two methods' relaxations. Its distances and stretching constants are given for the large supercell in r²SCAN, and for the small one in the other two.", "In each of those, force constants were calculated for the guest and its first neighbours, and for any far-moved or spin-bearing atoms and their neighbours, by moves of ±0.02 Å, with symmetry used for equivalent atoms. In r²SCAN's small supercell that was done for the nearest 17 atoms, out to about the second neighbours, and every method takes the outer ones' part from there. HSE06 and PBEsol take the change from the small supercell to the large one from r²SCAN. Further out, to about 7 Å, the change in the force constants comes from the defect's strain and the pure crystal's third-order constants.", "Each phonon's rate of scattering is the T-matrix's, which holds to all orders for one defect in an endless crystal (after Mingo and others, 2010). It's averaged over the defect's orientations, multiplied by the concentration, and added to the phonon's other rates. A rate that is given for a frequency is a weighted mean over the phonons within about 12% of it, each scaled to it as the fourth power (or within about 20% and as the square, for the pure crystal's). So near a sharp resonance it can be far from the rate at that very frequency. Mass and bonds interfere, so their separate parts don't add up to the whole. A resonance here is a frequency at which one scattering channel's phase shift rises through an odd multiple of π/2, where that channel scatters as strongly as it can. It may be sharp or very broad, and is counted only if the shift goes on by at least 0.1π before it falls back. The shifts are found with the crystal's spectrum smoothed over about 0.2% of its highest frequency, so a resonance that needs a sharper feature of that spectrum, such as a flat band's edge, isn't counted. In 200 tests on coarser grids of frequencies and wavevectors, 96% gave the same result within 3%. In the others the lowest resonance moved by up to 60%, or was found on only one grid.", "The pure crystal was relaxed in each method, at 0 K and with no thermal expansion. HSE06's was relaxed in r²SCAN with the hybrid's change in the forces and stress added, as found in a supercell of 64 atoms.", "Its harmonic force constants come from moving each atom by ±0.02 Å, in r²SCAN in a supercell of 216 atoms. HSE06's and PBEsol's are those, plus the method's own difference from r²SCAN in 64 atoms. Each supercell has one k-point, away from Γ, and a cutoff of 420 eV. The dipoles' long-range part has VASP's Born charges in PBEsol, and the electronic permittivity in r²SCAN from our DFT code. It's multiplied by 0.97 in HSE06 and 0.83 in PBEsol, as fitted to their distant force constants.", "Its third- and fourth-order constants were fitted to the forces in small, randomly shaken supercells, in r²SCAN and in PBEsol. HSE06 has no fit of its own. It takes r²SCAN's, with the third order multiplied by 1.06, the ratio of the two methods' cubic forces in one shaken supercell.", "The conductivity is the lattice's alone, with three-phonon, four-phonon and natural isotope scattering, and is a mean over directions unless one is named. Relaxation times were summed over a mesh of 29,791 wavevectors, except in the three lowest branches, which our own script summed over 6,000 distinct ones that crowd towards Γ. There the three- and four-phonon rates are interpolated, with the three-phonon ones near Γ calculated on meshes two and four times as fine. For longer waves than were calculated, both are taken to fall as the square of the frequency. What the full solution of the Boltzmann equation adds to the relaxation times' result was taken from a mesh of 9,261 wavevectors, and the tunnelling between branches was added."], "known_error": "This method missed our pass mark against measurements at 300 K. For 11 impurities that give few free carriers, r²SCAN's added thermal resistivity is typically off by a factor of 1.6, either way, where the mark was 1.5. The worst three are off by 2.5 to 3, and the conductivity itself typically by 22%. Of 21 pairs of their samples that differ clearly, 15 are in the right order. A twelfth impurity gave no result. It's much worse for dopants that give free carriers. For five in Si, 3C-SiC and GaN, the measured added resistivity is typically four times r²SCAN's, and can be far more, probably because the carriers' own scattering is left out. So these values aren't those of a crystal with that many free carriers. The change in the force constants is cut off beyond the nearest atoms, in every method alike. Against r²SCAN's own forces for a frozen sound wave, on ten dopants, that put the bonds' part of the scattering off by about 10% in the middle of the acoustic band, and by a typical factor of 1.5 (2.7 at worst) at the lowest frequencies tested, either way. Against published calculations of 12 defects, r²SCAN's added resistivity is within 40% for nine. For three shallow dopants it's about two to four times smaller than theirs, which we haven't explained."}, "results": {"r²SCAN": {"mean_conductivity_at_300_K_without_free_carriers_W_per_m_K": {"pure": 788, "1e17 per cm³": 786, "1e18 per cm³": 767, "1e19 per cm³": 638, "1e20 per cm³": 324, "1e21 per cm³": 111}, "defects_per_cm3_that_lower_it_by": {"a tenth": 4.3e+18, "half": 6.1e+19}, "with_1e20_defects_per_cm3": {"fall_at_300_K_percent": 59, "added_thermal_resistivity_at_300_K_m_K_per_kW": 1.8, "conductivity_at_300_K_with_part_of_the_scattering_W_per_m_K": {"the change of mass alone": 690, "the change of the bonds alone": 351}, "other_conductivities_W_per_m_K": {"at 200 K": {"pure": 1530, "with_defects": 551}, "at 400 K": {"pure": 588, "with_defects": 270}, "at 600 K": {"pure": 414, "with_defects": 225}, "with boundaries that limit free paths to 20 nm, at 300 K": {"pure": 67.5, "with_defects": 52.4}, "with boundaries that limit free paths to 100 nm, at 300 K": {"pure": 216, "with_defects": 118}, "with boundaries that limit free paths to 1000 nm, at 300 K": {"pure": 535, "with_defects": 205}}, "below_which_half_of_the_heat_is_carried_by_relaxation_times_at_300_K": {"frequency_THz": {"pure": 11}, "free_path_nm": {"pure": 270}}, "mean_scattering_rates_of_phonons_at_300_K_per_ns": {"3 THz": {"by_the_defects": 0.53, "by_their_mass_alone": 0.023, "by_their_bonds_alone": 0.68, "in_the_pure_crystal": 5.4}, "4 THz": {"by_the_defects": 1.8, "by_their_mass_alone": 0.071, "by_their_bonds_alone": 3.4, "in_the_pure_crystal": 9.0}, "6 THz": {"by_the_defects": 12, "by_their_mass_alone": 0.35, "by_their_bonds_alone": 430, "in_the_pure_crystal": 19}, "8 THz": {"by_the_defects": 63, "by_their_mass_alone": 1.0, "by_their_bonds_alone": 22, "in_the_pure_crystal": 27}, "12 THz": {"by_the_defects": 240, "by_their_mass_alone": 4.6, "by_their_bonds_alone": 75, "in_the_pure_crystal": 39}, "16 THz": {"by_the_defects": 120, "by_their_mass_alone": 16, "by_their_bonds_alone": 130, "in_the_pure_crystal": 69}}}, "lowest_resonance": {"frequency_THz": 11}, "the_guest's_neighbours": [{"to": "1 B", "distance_Å": 1.45, "stretching_constant_eV_per_Å2": -1.5}, {"to": "3 B", "distance_Å": 1.91, "stretching_constant_eV_per_Å2": -3.1}], "N's_neighbours_in_the_pure_crystal": [{"to": "4 B", "distance_Å": 1.56, "stretching_constant_eV_per_Å2": 9.3}], "principal_stiffnesses_against_moving_that_atom_alone_eV_per_Å2": {"H": [3.9, 3.9, 5.2], "N in the pure crystal": [38.5, 38.5, 38.5]}}, "HSE06": {"mean_conductivity_at_300_K_without_free_carriers_W_per_m_K": {"pure": 879, "1e17 per cm³": 876, "1e18 per cm³": 852, "1e19 per cm³": 699, "1e20 per cm³": 352, "1e21 per cm³": 120}, "defects_per_cm3_that_lower_it_by": {"a tenth": 3.8e+18, "half": 5.7e+19}, "with_1e20_defects_per_cm3": {"fall_at_300_K_percent": 60, "added_thermal_resistivity_at_300_K_m_K_per_kW": 1.7, "conductivity_at_300_K_with_part_of_the_scattering_W_per_m_K": {"the change of mass alone": 764, "the change of the bonds alone": 381}, "other_conductivities_W_per_m_K": {"at 200 K": {"pure": 1720, "with_defects": 597}, "at 400 K": {"pure": 651, "with_defects": 293}, "at 600 K": {"pure": 460, "with_defects": 245}, "with boundaries that limit free paths to 20 nm, at 300 K": {"pure": 69.4, "with_defects": 54.2}, "with boundaries that limit free paths to 100 nm, at 300 K": {"pure": 226, "with_defects": 123}, "with boundaries that limit free paths to 1000 nm, at 300 K": {"pure": 579, "with_defects": 216}}, "below_which_half_of_the_heat_is_carried_by_relaxation_times_at_300_K": {"frequency_THz": {"pure": 11}, "free_path_nm": {"pure": 310}}, "mean_scattering_rates_of_phonons_at_300_K_per_ns": {"3 THz": {"by_the_defects": 0.53, "by_their_mass_alone": 0.022, "by_their_bonds_alone": 0.65, "in_the_pure_crystal": 4.7}, "4 THz": {"by_the_defects": 1.8, "by_their_mass_alone": 0.068, "by_their_bonds_alone": 3.1, "in_the_pure_crystal": 8.4}, "6 THz": {"by_the_defects": 13, "by_their_mass_alone": 0.33, "by_their_bonds_alone": 450, "in_the_pure_crystal": 16}, "8 THz": {"by_the_defects": 71, "by_their_mass_alone": 1.0, "by_their_bonds_alone": 19, "in_the_pure_crystal": 23}, "12 THz": {"by_the_defects": 220, "by_their_mass_alone": 4.4, "by_their_bonds_alone": 85, "in_the_pure_crystal": 35}, "16 THz": {"by_the_defects": 110, "by_their_mass_alone": 16, "by_their_bonds_alone": 140, "in_the_pure_crystal": 65}}}, "lowest_resonance": {"frequency_THz": 11}, "the_guest's_neighbours": [{"to": "1 B"}, {"to": "3 B", "distance_Å": 1.87, "stretching_constant_eV_per_Å2": -3.2}], "N's_neighbours_in_the_pure_crystal": [{"to": "4 B", "distance_Å": 1.56, "stretching_constant_eV_per_Å2": 10.5}], "principal_stiffnesses_against_moving_that_atom_alone_eV_per_Å2": {"H": [4.0, 4.0, 5.0], "N in the pure crystal": [40.2, 40.2, 40.2]}}, "PBEsol": {"no_result": "Its force constants in PBEsol, in the small supercell, leave one distortion unstable, but relaxing along that gained under 1 meV. So either its well is too flat for these force constants to resolve, or the single k-point has softened it, and no harmonic scattering rates can be given."}}, "structure": {"host": {"cell_in_Å": {"r²SCAN": {"a": 3.613}, "HSE06": {"a": 3.597}, "PBEsol": {"a": 3.607}}, "sites_in_r²SCAN": [["B", "4a", 0.0, 0.0, 0.0], ["N", "4c", 0.25, 0.25, 0.25]], "starting_structure": "a measured one from the Crystallography Open Database"}, "the_guest's_place_in_r²SCAN_as_fractions_of_the_cell": [0.213, 0.213, 0.215], "nearby_atoms_in_r²SCAN_in_Å_from_the_guest_with_x_along_a_and_y_in_the_plane_of_a_and_b": [["H", 0.0, 0.0, 0.0], ["B", -0.84, -0.84, -0.84], ["B", 1.18, -0.93, 1.18], ["B", -0.93, 1.18, 1.18], ["B", 1.18, 1.18, -0.94], ["N", -1.67, -1.67, 0.13], ["N", -1.66, 0.13, -1.67], ["N", 0.13, -1.66, -1.67], ["N", 0.14, -1.67, 1.92], ["N", 1.93, -1.67, 0.13], ["N", -1.67, 1.93, 0.13], ["N", -1.67, 0.14, 1.92], ["N", 0.14, 1.93, -1.67], ["N", 1.93, 0.14, -1.67], ["N", 1.92, 0.13, 1.91], ["N", 0.13, 1.92, 1.91], ["N", 1.92, 1.92, 0.12]]}, "notes": {"on all the methods": ["These values are for this defect alone, spread at random, with no clusters or precipitates. The higher concentrations may be far more than the crystal can dissolve.", "A charged defect comes with free carriers or with other defects that balance its charge, and their own scattering is left out, as is any heat that carriers conduct. For a shallow dopant, the free carriers can scatter more than the dopant does.", "The charge's pull on the ions is included only within the supercell. In 16 tests in r²SCAN, carrying it on to 11 Å by Coulomb's law typically raised the added resistivity by about 10% (from −4 to +21%), so it's probably a little low here, unless other charges screen that pull. The rates at the lowest frequencies typically rose by half, and at most nearly threefold, while some others fell. In 56 more tests it moved the lowest resonance by over 10% in about a tenth, and at most by a factor of two.", "Spin–orbit coupling is left out.", "In r²SCAN, the added resistivity at 1e20 per cm³ changes by 1.7% without the finest mesh of wavevectors, by relaxation times, and by 3.1% if the second neighbours' own force constants come from the strain alone.", "In the small supercell, one k-point leaves a force of up to 0.14 eV/Å in r²SCAN on the structure that was relaxed with several. So the defect feels its periodic images strongly there, and the other methods' differences from r²SCAN are less sure.", "The pure crystal's own force constants and scattering rates were calculated once beforehand, in 86 core-hours, which the runs below leave out.", "VASP prints its BRMIX warning once in a charged cell's first, rough run, since that starts from neutral atoms' density. That one is harmless."], "on HSE06": ["One distortion of the atoms around the defect is nearly unstable, with 4.9% of its stiffness in the pure crystal. Small errors in the force constants then matter much, so these values are rough."]}, "run_times": ["r²SCAN relaxation in VASP, 2 runs (64 atoms): 76 to 457 s each on 32 vCPUs (AMD EPYC, Intel Xeon).", "r²SCAN relaxation in VASP, 2 runs (64 to 216 atoms): 25 to 971 s each on 16 vCPUs (AMD EPYC, Intel Xeon).", "r²SCAN force constants in VASP, 3 runs (64 to 216 atoms): 435 to 1,630 s each on 16 vCPUs (AMD EPYC, Intel Xeon).", "the change in the force constants, and the supercell's stability, 5 runs: 1 to 3 s each on 4 vCPUs (AMD EPYC, Intel Xeon).", "the T-matrix, and the Boltzmann equation in phono3py, 2 runs: 269 to 306 s each on 16 vCPUs (AMD EPYC, Intel Xeon).", "the scattering's phase shifts, for any resonances, 2 runs: 72 to 73 s each on 16 vCPUs (Intel Xeon).", "HSE06 relaxation in VASP (64 atoms): 231 s on 16 vCPUs (AMD EPYC).", "HSE06 force constants in VASP (64 atoms): 591 s on 16 vCPUs (AMD EPYC).", "PBEsol relaxation in VASP, 3 runs (64 atoms): 55 to 97 s each on 16 vCPUs (Intel Xeon).", "PBEsol force constants in VASP, 2 runs (64 atoms): 85 to 206 s each on 16 vCPUs (AMD EPYC, Intel Xeon)."]}